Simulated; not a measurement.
{"material": "amorphous SiO₂/largely crystalline HfO₂ with an oxide layer of 50% La and 50% Zr", "family": "dipole layers between amorphous silica and largely crystalline hafnia", "design": {"dopant": "Zr", "codopant": "La", "share": 50}, "added_cations_1e14_per_cm2": {"La": 3.63, "Zr": 3.63}, "method": "Learned potentials made this structure. NEP89 quenched the two films, and PET-MAD relaxed them, and then, with every mass set to 25 u, melted the middle of the stack at 5000 K, held it at 3200 K for 4.5 ps, cooled it to 1400 K in 9 ps and then to 100 K, and relaxed it. r²SCAN at 500 eV (PAW, Γ point, dipole correction) then relaxed it for up to 12 steps, towards 0.12 eV/Å. Atoms tagged 0 stayed where the potentials put them, and those tagged 2 moved as one body. The undoped stacks' and crystalline oxides' values were calculated beforehand in the DFT code, with the same PAW files. A threshold shift is the vacuum step of a blank, which is the same stack with a layer of HfO₂, less this stack's.", "check_against_measurements": "This method missed its check: for six elements, differences between mean shifts were 0.32 V off, where 0.25 was allowed and predicting no change gives 0.44. That supports a large change's direction, and not its size. The other quantities are unchecked. No measured shift was compared for Zr.", "limits": "There is no silicon channel, gate metal or fixed charge, and the layer was put at the interface by hand. The potentials have no explicit long-range electrostatics. PET-MAD's energies favour large dipoles more than r²SCAN's do, so it probably exaggerates differences between layers. The slab's free faces can set its gap. The melt's height is fixed by an assumed volume for each oxide, which the added thickness mostly repeats.", "note": "This is one small glass. Its step scatters from glass to glass by 0.6 to 1.2 V, depending on the layer, so only the mean of many is a prediction. A state's shares are as the DFT code divides it among the atoms, and another division would give other shares.", "zero_of_the_shifts": "The blank only adds HfO₂ to HfO₂, which should shift nothing, yet its vacuum step lies 0.26 ± 0.05 V from that of the stack with no layer, for an unknown cause. So the zero of these shifts is unsure by about that much, and those from the blank were mostly more negative than the measured ones.", "threshold_shift_of_all_cells_V": {"mean": -0.437, "standard_error": 0.067, "cells": 128, "mean_from_the_stack_with_no_layer": -0.173}, "r2SCAN": {"vacuum_step_hafnia_less_silica_eV": -1.409, "slab_gap_eV": 3.955, "highest_filled_state_shares": {"Si": 0.0, "O": 0.93, "Hf": 0.04, "Zr": 0.0, "La": 0.03}, "lowest_empty_state_shares": {"Si": 0.0, "O": 0.43, "Hf": 0.56, "Zr": 0.01, "La": 0.0}, "threshold_shift_V": 0.005, "largest_force_left_eV_per_angstrom": 0.115, "dopants": {"La": {"effective_coordination_number": 6.08, "oxygen_bond_angstrom": 2.471, "share_of_its_oxygens_on_Si": 0.09, "share_of_its_oxygens_on_Hf": 0.95}, "Zr": {"effective_coordination_number": 4.76, "oxygen_bond_angstrom": 2.05, "share_of_its_oxygens_on_Si": 0.44, "share_of_its_oxygens_on_Hf": 0.61}}, "Si_O_Si_bridges": 43, "oxygens_on_one_Si": 10, "O_O_bonds": 0}, "structure_from_the_learned_potentials": {"cell_angstrom": [10.5, 10.5, 29.0], "elements": "Si O Si O O Si Si O Si O O O O Si O Si O O O O Si O Si O O Si Si Si O O O O Si O O Si O O O Si O O O Si O Si O O O O O O O Si Si O O O O O O O Si Si Si O Si O O Si O O O Hf O O O Hf Hf O Hf O O O O O O O O O O Hf O O O Hf O O O Hf O O O O O Hf O O O Hf O Hf O Hf Hf O Hf O O O O O Hf Hf O Hf Hf O O O Hf O Hf Hf O O Hf O O O Hf O Hf Hf O O O O Zr O O Zr O La La La O O Zr O Zr O O O O La", "tags": "0000110001101111111110100001111010101101010011010100110011100000000011001221112122121221222111111121221122212212212212111222111122122112212221111111111111111111111111", "positions_angstrom": [[4.75, 7.036, 8.56], [2.42, 5.132, 5.814], [0.911, 1.338, 6.079], [9.968, 1.146, 5.31], [7.937, 9.585, 10.873], [7.292, 5.622, 9.262], [4.015, 5.354, 6.191], [6.361, 6.863, 8.77], [9.177, 10.267, 5.743], [2.061, 8.776, 9.43], [6.129, 10.163, 12.498], [8.077, 5.046, 7.912], [0.917, 1.994, 14.807], [3.527, 0.822, 10.296], [7.794, 1.613, 12.13], [3.14, 8.46, 10.6], [2.568, 4.144, 10.388], [10.058, 7.912, 9.487], [4.281, 0.918, 8.884], [6.097, 6.557, 12.446], [1.524, 4.708, 9.314], [4.184, 5.686, 7.8], [5.896, 5.037, 11.902], [8.884, 2.545, 8.024], [4.571, 6.675, 5.403], [6.017, 2.934, 6.166], [1.333, 4.062, 6.407], [7.089, 0.373, 11.364], [4.365, 4.588, 12.114], [9.064, 3.932, 12.117], [3.917, 9.856, 10.899], [9.097, 10.41, 7.383], [1.544, 1.741, 13.331], [2.568, 8.235, 5.422], [4.051, 2.076, 11.198], [8.727, 3.839, 7.051], [0.231, 9.63, 11.633], [6.634, 1.055, 9.941], [7.56, 3.459, 5.962], [9.589, 5.144, 11.201], [10.188, 4.301, 6.414], [8.348, 8.177, 13.264], [1.618, 2.688, 5.573], [0.97, 7.788, 8.775], [1.59, 6.285, 8.954], [0.472, 0.606, 10.976], [4.386, 8.223, 7.499], [0.339, 1.623, 12.23], [6.209, 0.022, 7.418], [9.83, 0.858, 9.843], [0.701, 8.116, 7.241], [10.209, 9.089, 5.222], [0.073, 4.53, 10.071], [3.322, 3.463, 11.641], [6.171, 10.5, 5.788], [0.667, 1.459, 7.678], [8.446, 6.038, 10.372], [6.661, 3.996, 12.94], [4.164, 7.337, 10.022], [5.818, 1.536, 5.327], [7.659, 10.104, 5.213], [1.819, 3.884, 7.929], [4.148, 8.184, 5.877], [5.887, 1.155, 8.528], [1.2, 8.951, 5.936], [4.926, 4.071, 5.774], [9.696, 1.158, 8.269], [5.078, 9.391, 5.287], [9.796, 0.443, 17.008], [7.993, 3.004, 12.946], [1.77, 10.483, 5.948], [5.759, 2.565, 7.737], [2.929, 7.893, 20.133], [4.442, 2.582, 23.363], [0.441, 9.585, 21.775], [4.374, 0.173, 19.519], [7.865, 9.203, 18.108], [2.956, 9.399, 18.682], [7.108, 7.832, 22.26], [1.299, 9.515, 15.391], [4.444, 6.08, 23.362], [3.298, 0.832, 23.785], [9.372, 7.449, 19.587], [5.74, 7.83, 23.733], [9.56, 7.715, 16.206], [0.444, 6.084, 21.774], [5.692, 9.584, 21.776], [3.057, 3.115, 18.856], [0.489, 4.332, 23.73], [8.218, 2.582, 21.971], [8.22, 6.082, 21.97], [6.205, 9.768, 19.343], [1.035, 2.64, 17.402], [2.413, 0.361, 13.322], [4.249, 8.289, 14.324], [4.68, 6.927, 19.995], [8.014, 4.398, 20.191], [2.898, 0.508, 17.357], [8.548, 4.332, 23.782], [1.168, 7.662, 16.538], [5.689, 2.583, 21.776], [3.3, 7.833, 23.784], [4.42, 3.141, 16.546], [4.43, 5.742, 15.964], [0.438, 2.581, 21.772], [9.693, 2.581, 23.359], [3.297, 4.332, 23.787], [1.626, 0.653, 20.034], [5.739, 4.331, 23.732], [9.696, 9.581, 23.363], [7.386, 0.748, 20.104], [9.693, 6.081, 23.36], [0.492, 0.833, 23.732], [7.74, 2.656, 19.213], [1.856, 4.332, 22.259], [2.97, 9.583, 21.972], [1.133, 0.746, 16.404], [5.692, 6.081, 21.775], [1.061, 7.252, 14.458], [4.255, 5.589, 18.724], [5.824, 2.936, 18.998], [8.55, 0.834, 23.787], [4.444, 9.582, 23.361], [7.106, 0.832, 22.261], [7.914, 2.928, 17.21], [8.369, 7.231, 17.761], [4.482, 1.808, 18.17], [6.57, 7.839, 20.169], [2.967, 2.583, 21.974], [2.971, 6.081, 21.973], [1.124, 2.531, 19.439], [5.74, 0.834, 23.734], [1.856, 0.831, 22.258], [4.988, 7.589, 16.38], [4.904, 8.352, 18.397], [8.218, 9.582, 21.979], [1.858, 7.832, 22.258], [3.078, 8.152, 16.897], [8.549, 7.829, 23.786], [0.491, 7.833, 23.731], [7.106, 4.332, 22.258], [0.949, 4.455, 20.055], [9.698, 5.53, 20.013], [9.56, 6.915, 14.233], [0.99, 8.99, 18.153], [6.043, 0.492, 17.561], [6.531, 8.608, 15.347], [1.518, 5.662, 16.857], [3.191, 4.606, 17.379], [9.346, 5.404, 18.028], [2.371, 3.082, 12.899], [2.403, 8.865, 13.752], [1.905, 0.902, 10.274], [9.834, 10.025, 19.542], [7.749, 0.218, 16.167], [9.899, 3.767, 16.22], [6.34, 4.76, 10.319], [6.667, 6.477, 17.088], [6.172, 8.376, 13.38], [10.068, 6.364, 12.195], [9.324, 8.291, 11.249], [8.674, 5.384, 14.962], [2.496, 7.956, 11.971], [9.694, 1.951, 19.324], [8.221, 2.668, 14.507], [6.392, 4.32, 15.838]]}, "structure_after_r2SCAN": {"cell_angstrom": [10.5, 10.5, 29.0], "elements": "Si O Si O O Si Si O Si O O O O Si O Si O O O O Si O Si O O Si Si Si O O O O Si O O Si O O O Si O O O Si O Si O O O O O O O Si Si O O O O O O O Si Si Si O Si O O Si O O O Hf O O O Hf Hf O Hf O O O O O O O O O O Hf O O O Hf O O O Hf O O O O O Hf O O O Hf O Hf O Hf Hf O Hf O O O O O Hf Hf O Hf Hf O O O Hf O Hf Hf O O Hf O O O Hf O Hf Hf O O O O Zr O O Zr O La La La O O Zr O Zr O O O O La", "tags": "0000110001101111111110100001111010101101010011010100110011100000000011001221112122121221222111111121221122212212212212111222111122122112212221111111111111111111111111", "positions_angstrom": [[4.75, 7.036, 8.56], [2.42, 5.132, 5.814], [0.911, 1.338, 6.079], [9.968, 1.146, 5.31], [7.888, 9.591, 10.905], [7.322, 5.64, 9.26], [4.015, 5.354, 6.191], [6.361, 6.863, 8.77], [9.177, 10.267, 5.743], [2.069, 8.806, 9.382], [6.164, 10.388, 12.501], [8.077, 5.046, 7.912], [1.108, 2.054, 14.711], [3.551, 0.848, 10.33], [7.944, 1.704, 12.02], [3.129, 8.467, 10.557], [2.721, 4.241, 10.307], [10.06, 7.927, 9.471], [4.31, 0.875, 8.918], [6.271, 6.638, 12.37], [1.59, 4.741, 9.298], [4.184, 5.686, 7.8], [6.008, 5.106, 11.899], [8.884, 2.545, 8.024], [4.571, 6.675, 5.403], [6.017, 2.934, 6.166], [1.333, 4.062, 6.407], [7.145, 0.475, 11.337], [4.472, 4.667, 12.106], [9.197, 4.014, 12.12], [3.893, 9.859, 10.949], [9.097, 10.41, 7.383], [1.651, 1.852, 13.206], [2.568, 8.235, 5.422], [4.106, 2.134, 11.169], [8.727, 3.839, 7.051], [0.278, 9.694, 11.615], [6.701, 1.103, 9.898], [7.56, 3.459, 5.962], [9.673, 5.22, 11.175], [10.188, 4.301, 6.414], [8.534, 8.3, 13.239], [1.618, 2.688, 5.573], [0.97, 7.788, 8.775], [1.628, 6.311, 8.921], [0.508, 0.665, 10.952], [4.386, 8.223, 7.499], [0.382, 1.706, 12.183], [6.209, 0.022, 7.418], [9.839, 0.859, 9.838], [0.701, 8.116, 7.241], [10.209, 9.089, 5.222], [0.163, 4.564, 10.075], [3.434, 3.565, 11.583], [6.171, 10.5, 5.788], [0.667, 1.459, 7.678], [8.502, 6.057, 10.339], [6.785, 4.053, 12.904], [4.175, 7.358, 10.013], [5.818, 1.536, 5.327], [7.659, 10.104, 5.213], [1.819, 3.884, 7.929], [4.148, 8.184, 5.877], [5.887, 1.155, 8.528], [1.2, 8.951, 5.936], [4.926, 4.071, 5.774], [9.696, 1.158, 8.269], [5.078, 9.391, 5.287], [10.177, 0.713, 16.863], [8.107, 3.068, 12.892], [1.77, 10.483, 5.948], [5.759, 2.565, 7.737], [3.36, 8.153, 19.899], [5.044, 2.873, 23.071], [1.044, 9.877, 21.482], [4.86, 0.494, 19.304], [8.315, 9.492, 17.901], [3.392, 9.727, 18.518], [7.71, 8.123, 21.968], [1.666, 9.683, 15.226], [5.047, 6.372, 23.07], [3.901, 1.124, 23.492], [9.913, 7.763, 19.373], [6.343, 8.122, 23.44], [9.861, 7.96, 16.085], [1.046, 6.375, 21.482], [6.294, 9.876, 21.484], [3.587, 3.354, 18.705], [1.091, 4.623, 23.437], [8.82, 2.873, 21.679], [8.822, 6.374, 21.677], [6.668, 10.045, 19.08], [1.605, 2.862, 17.187], [2.557, 0.516, 13.104], [4.462, 8.404, 14.128], [5.132, 7.182, 19.734], [8.507, 4.69, 19.931], [3.442, 0.708, 17.078], [9.15, 4.623, 23.49], [1.501, 7.878, 16.386], [6.292, 2.874, 21.484], [3.902, 8.124, 23.492], [4.664, 3.307, 16.262], [4.773, 5.9, 15.8], [1.041, 2.872, 21.48], [10.296, 2.872, 23.067], [3.9, 4.624, 23.495], [2.176, 0.911, 19.738], [6.342, 4.622, 23.44], [10.298, 9.872, 23.07], [7.865, 1.049, 19.83], [10.295, 6.372, 23.067], [1.094, 1.124, 23.439], [8.248, 2.933, 18.984], [2.459, 4.624, 21.966], [3.572, 9.874, 21.68], [1.544, 0.873, 16.319], [6.294, 6.373, 21.483], [1.316, 7.429, 14.35], [4.601, 5.882, 18.489], [6.402, 3.362, 18.322], [9.152, 1.125, 23.495], [5.046, 9.874, 23.069], [7.709, 1.123, 21.969], [8.588, 3.161, 17.034], [8.686, 7.499, 17.676], [4.927, 2.066, 17.892], [7.116, 8.079, 19.836], [3.569, 2.874, 21.682], [3.573, 6.372, 21.68], [1.632, 2.81, 19.229], [6.342, 1.125, 23.442], [2.459, 1.123, 21.965], [5.296, 7.742, 16.248], [5.311, 8.66, 18.213], [8.821, 9.874, 21.686], [2.461, 8.123, 21.966], [3.408, 8.288, 16.801], [9.152, 8.121, 23.494], [1.093, 8.125, 23.438], [7.708, 4.623, 21.966], [1.468, 4.767, 19.716], [10.224, 5.832, 19.751], [9.816, 7.082, 14.173], [1.431, 9.438, 17.871], [6.511, 0.77, 17.314], [6.74, 8.809, 15.188], [1.842, 5.844, 16.623], [3.525, 4.805, 17.135], [9.762, 5.719, 17.822], [2.405, 3.235, 12.791], [2.64, 9.02, 13.552], [1.935, 0.951, 10.236], [10.262, 10.314, 19.292], [8.189, 0.469, 15.86], [10.43, 3.983, 16.006], [6.402, 4.766, 10.313], [6.99, 6.72, 17.006], [6.356, 8.527, 13.245], [10.176, 6.465, 12.12], [9.366, 8.365, 11.232], [9.001, 5.514, 14.869], [2.45, 7.924, 11.889], [10.2, 2.271, 19.119], [8.365, 2.675, 14.429], [6.786, 4.426, 15.983]]}, "run_times": ["melt and quench of 2 cells with the learned potential PET-MAD, 64 runs (166 atoms): 2,901 to 5,282 s each on 4 vCPUs (AMD EPYC, Intel Xeon).", "r²SCAN relaxation, 128 runs (166 atoms): 140 to 1,942 s each on 16 vCPUs (AMD EPYC, Intel Xeon).", "HSE06 single point, 4 runs (166 atoms): 425 to 568 s each on 16 vCPUs (AMD EPYC)."]}